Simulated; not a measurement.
{"formula": "MgHfF6", "space_group": "R-3", "property": "refractive index and optical absorption", "method": {"name": "r²SCAN by independent particles, moved to HSE06's gap, without excitons, local fields, phonons or spin–orbit coupling", "program": "dft", "known_error": "In our tests on 54 crystals with direct gaps over 1.2 eV, it missed the refractive index measured below the gap by 3% on average, while Abbe numbers were about a quarter too high, and absorption near the edge was often only half the measured."}, "notes": ["The onsets rest on HSE06's gap, which is too narrow in such halides, and leave out excitons, which lower a real edge and so take back part of that error. In our tests on five, that gap lay from 1.5 eV under the measured edge of absorption to 0.3 above it.", "The remaining notes are on the crystal's structure and ground state.", "The gap of a halide in r²SCAN is typically 25 to 35% too narrow, by our tests."], "structure": {"cell": {"a": 5.497, "c": 13.787}, "sites": [["Mg", "3a", 0, 0, 0], ["Hf", "3b", 0, 0, 0.5], ["F", "18f", 0.0021, 0.4387, 0.7496]], "relaxed_in": "r²SCAN", "starting_structure": "a guess, made by putting other elements into another crystal's structure, and relaxing or resizing it with learned potentials"}, "values": {"refractive_index_at_long_wavelengths": 1.41, "electronic_permittivity": 2.0, "refractive_index_at_589_nm": 1.42, "birefringence_at_long_wavelengths": 0.0, "birefringence_at_589_nm": 0.0, "abbe_number": 93, "onset_of_direct_absorption_at_1_per_μm_eV": 10.01, "onset_above_band_gap_eV": 0.11, "onset_of_direct_absorption_at_10_per_μm_eV": 10.12, "direct_absorption_at_589_nm_per_μm": 0, "efficiency_of_an_ideal_solar_cell_0.5_μm_thick_by_direct_absorption_percent": 0.0}, "ground_state": {"method": "r²SCAN", "program": "dft", "energy_above_hull_meV_per_atom": 0, "magnetic_order": "none"}, "notes_on_the_results": {"notes": ["Every transition is moved up by 1.38 eV, which makes the least direct gap 9.91 eV, as in HSE06. That is also its band gap.", "The transition across r²SCAN's least direct gap, at Γ, is forbidden or nearly so: its Kane energy 2|p|²/m is under 0.01 eV. The first transition at that point whose mean Kane energy is 1 eV or more lies 0.40 eV higher.", "The polarisations' onsets lie close together: their spread, from where one reaches 1 per μm to where all do, is 0.01 eV.", "Up to 17 eV, the mean ε₂, smoothed, has peaks of 5.1 at 10.5 eV and 2.3 at 15.5 eV."]}, "run_times": {"this_property": ["HSE06 single point with band energies (8 atoms, 50 k-points, bands at 2 k-points): 11 s on 16 vCPUs (AMD EPYC).", "r²SCAN single point with independent-particle optics, 2 runs (8 atoms, 5×5×5 k-mesh): 8 s (1 k-point for the optics, 28 empty bands) and 5.4 min (39 empty bands) on 4 vCPUs (AMD EPYC).", "Together these used 25 vCPU-minutes."]}}